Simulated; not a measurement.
{"formula": "Zr6AgIn5", "space_group": "Cmmm", "property": "electric field gradients and quadrupole couplings", "method": {"name": "r²SCAN", "program": "dft", "known_error": "In our tests on 74 crystals, 83 quadrupole couplings of various elements lay typically 10% from the measured ones, and within 25% four times in five, though small ones can be far off."}, "notes": ["The gradients are for atoms at rest. Vzz is the tensor's principal value of largest size. A coupling is the size of eQVzz/h, for the isotope's tabulated quadrupole moment Q (Stone, IAEA, INDC(NDS)-0833, 2021). A site's number counts its element's sites in the structure's order.", "Spin–orbit coupling is left out, which can move the gradients at and beside In. In our tests it moved some heavy elements' by next to nothing, and Bi's in Bi₂Se₃ by over half."], "caution": "Some of these results are doubtful; see the notes after them.", "structure": {"cell": {"a": 4.428, "b": 13.326, "c": 8.772}, "sites": [["Zr", "4k", 0, 0, 0.2497], ["Zr", "8n", 0, 0.3334, 0.2472], ["Ag", "2b", 0.5, 0, 0], ["In", "2c", 0.5, 0, 0.5], ["In", "4i", 0, 0.1616, 0], ["In", "4j", 0, 0.1671, 0.5]], "relaxed_in": "r²SCAN", "starting_structure": "a calculated one from the Alexandria database"}, "values": {"sites": {"Zr1": {"Vzz_1e21_V_per_m2": 5.07, "asymmetry": 0.17, "isotope": "91Zr", "quadrupole_coupling_size_MHz": 21.6, "highest_NQR_line_MHz": 6.44}, "Zr2": {"Vzz_1e21_V_per_m2": 4.74, "asymmetry": 0.05, "isotope": "91Zr", "quadrupole_coupling_size_MHz": 20.2, "highest_NQR_line_MHz": 6.05}, "Ag": {"Vzz_1e21_V_per_m2": -4.95, "asymmetry": 0.15}, "In1": {"Vzz_1e21_V_per_m2": -15.1, "asymmetry": 0.05, "Vzz_axis": "along c", "isotope": "115In", "quadrupole_coupling_size_MHz": 281, "highest_NQR_line_MHz": 46.9}, "In2": {"Vzz_1e21_V_per_m2": -13.3, "asymmetry": 0.08, "Vzz_axis": "along c", "isotope": "115In", "quadrupole_coupling_size_MHz": 248, "highest_NQR_line_MHz": 41.4}, "In3": {"Vzz_1e21_V_per_m2": -14.0, "asymmetry": 0.01, "Vzz_axis": "along c", "isotope": "115In", "quadrupole_coupling_size_MHz": 262, "highest_NQR_line_MHz": 43.6}}}, "ground_state": {"method": "r²SCAN", "program": "dft", "energy_above_hull_meV_per_atom": 13, "magnetic_order": "none"}, "notes_on_the_results": {"notes": ["By Löwdin's projections, In1's p orbital along the axis of Vzz holds 0.98 electrons, and the two across it 0.72 each on average; In2's p orbital along the axis of Vzz holds 0.95 electrons, and the two across it 0.80 each on average; In3's p orbital along the axis of Vzz holds 0.95 electrons, and the two across it 0.73 each on average. These counts move charge from anions to cations, so they compare only between sites with like neighbours, and to about 0.03 electron. In our tests such counts followed large changes of a gradient, but not always those of about 10%.", "At Zr1, Zr2 and Ag, a coarser mesh of k-points may change the gradient by up to a quarter, or by 0.04 × 10²¹ V/m² where it is small."]}, "run_times": {"this_property": ["r²SCAN single point with electric field gradients, 2 runs (12 atoms): 13 s (400 k-points) and 17 s (750 k-points) on 16 vCPUs (AMD EPYC).", "r²SCAN single point (12 atoms, 400 k-points): 16 s on 16 vCPUs (AMD EPYC).", "Together these used 12 vCPU-minutes."]}}